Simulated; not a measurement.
{"material": "amorphous Al₇₃Si₂₇ oxide", "family": "amorphous high-κ oxides", "design": {"base": "Al", "second": "Si", "second_percent": 27, "third": null, "third_percent": 0, "fourth": null, "fourth_percent": 0, "nitrogen": 0}, "nominal_atomic_percent": {"Al": 27.7, "O": 62.05, "Si": 10.25}, "method": "One cell of this glass, which learned potentials quenched from the melt and DFT then relaxed. One cell's values scatter about the glass's. Springs kept the hot anions from pairing. So fast a quench leaves more disorder than a real glass has, and the composition may really crystallise or unmix. VASP then calculated the cells in r²SCAN+rVV10 at one k-point, without spin. A cell counts as relaxed if no force is over 0.15 eV/Å. A learned potential proposes how the ions follow a strain or a field, and directions in which it slides are pinned. That can leave one cell's modulus a fifth too high. The moduli are Voigt's averages, an upper bound. Neighbours are counted within 1.32 times the cation's usual distance to its three nearest anions, and their means are over the cations. The mean bond length averages each kind of bond's median. The formation energy is from the elements' crystals and molecules, whose runs had their own cutoff and k-meshes, with no correction. The electrons' responses are plain r²SCAN's. The spectrum is of independent electrons on a finer mesh, with the empty bands raised by HSE06's shift. Tauc's line is fitted where α is 30,000 to 200,000 per cm, and no gap is given where it ends well below the cells' lowest transitions. The index is at 633 nm, from ε∞ in a finite field, with that spectrum's dispersion.", "check_against_measurements": {"summary": "Against measurements on dense films and bulk glasses of oxides and oxynitrides, this method's mean error, and its root-mean-square error in a change, were: density 1% low and 5% (45 cases); Young's modulus 18% low and 21% (29 cases); index 1% high and 3% (34 cases); dielectric constant κ 3% low and 37% (76 cases); Tauc gap 13% low and 23% (31 cases, and 1 with no value). Over amorphous materials of all sorts, they were 1% high and 2% for 50 bond lengths, and 1% high and 13% for 53 coordination numbers. No formation energy or thermal conductivity was compared.", "properties": {"density": {"bar": "met", "least_change_taken_as_resolved": "12%"}, "Young's modulus": {"bar": "missed, with an error in a change of 21% (23% among films), against a bar of 11% and 64% for predicting no change", "least_change_taken_as_resolved": "26%"}, "refractive index": {"bar": "missed, with an error in a change of 4.1% among films, against a bar of 3.5% and 19% for predicting no change", "least_change_taken_as_resolved": "7%"}, "dielectric constant κ": {"bar": "missed, with an error in a change of 37% (45% among films), against a bar of 15% and 90% for predicting no change", "least_change_taken_as_resolved": "57%"}, "Tauc gap": {"bar": "missed, with an error in a change of 23%, against a bar of 9% and 39% for predicting no change", "least_change_taken_as_resolved": "26%"}, "mean bond length": {"bar": "missed, with an error in a change of 2.7% among films, against a bar of 2% and 22% for predicting no change", "least_change_taken_as_resolved": "4%"}, "mean coordination number": {"bar": "missed, with an error in a change of 13% (15% among films), against a bar of 10% and 69% for predicting no change", "least_change_taken_as_resolved": "17%"}}}, "atoms_in_the_cell": {"Al": 28, "O": 64, "Si": 11}, "density_g_per_cm3": 2.885, "youngs_modulus_gpa": 134.579, "mean_coordination": 4.385, "mean_bond_length_angstrom": 1.757, "formation_energy_ev_per_atom": -3.108, "static_dielectric_constant": 6.875, "refractive_index": 1.617, "tauc_gap_ev": 6.052, "bulk_modulus_gpa": 92.742, "shear_modulus_gpa": 53.483, "electronic_dielectric_constant": 2.579, "hse06_gap_between_levels_at_gamma_ev": 5.58, "failures": [], "structure_from_the_learned_potential": {"cubic_cell_side_angstrom": 10.643, "positions_angstrom": {"Al": [[5.485, 3.42, 6.707], [8.172, 8.498, 0.472], [6.772, 5.598, 8.325], [7.683, 0.848, 0.071], [0.748, 5.409, 2.315], [8.875, 6.241, 6.224], [5.902, 8.761, 2.625], [9.554, 3.049, 0.993], [8.107, 8.363, 7.741], [3.492, 4.99, 7.726], [5.864, 7.937, 10.134], [4.716, 7.503, 4.575], [2.652, 8.083, 2.985], [2.701, 2.44, 5.903], [2.763, 3.03, 2.709], [4.04, 0.999, 9.314], [3.931, 10.085, 6.626], [10.391, 9.07, 6.299], [0.784, 7.235, 0.383], [7.968, 2.544, 8.669], [10.394, 2.475, 3.416], [1.484, 4.065, 10.118], [8.96, 0.042, 2.619], [4.121, 0.418, 4.006], [2.52, 7.239, 6.192], [6.904, 4.737, 0.114], [3.167, 5.126, 4.473], [6.601, 0.563, 7.465]], "O": [[7.773, 0.711, 6.04], [9.397, 2.49, 7.417], [4.275, 0.193, 0.22], [2.574, 9.902, 3.256], [5.205, 10.351, 2.713], [7.18, 5.217, 3.119], [9.023, 8.002, 5.982], [8.575, 2.329, 10.369], [6.022, 3.497, 5.037], [4.022, 1.678, 2.593], [4.203, 8.174, 9.842], [10.044, 4.984, 6.41], [0.017, 3.757, 2.277], [0.112, 0.09, 9.662], [7.813, 10.134, 3.797], [3.142, 0.728, 5.532], [1.41, 1.741, 3.225], [2.334, 1.433, 9.308], [3.245, 3.297, 4.45], [9.978, 8.235, 10.615], [7.391, 5.643, 5.607], [2.711, 5.405, 6.168], [2.775, 6.988, 4.368], [1.071, 2.853, 6.276], [1.485, 8.282, 9.696], [7.54, 0.68, 8.962], [0.798, 5.483, 0.418], [8.441, 4.599, 1.079], [6.61, 2.397, 7.496], [5.319, 5.08, 7.502], [6.315, 6.25, 9.928], [2.929, 6.871, 7.989], [2.832, 9.575, 7.975], [1.168, 8.233, 6.115], [4.034, 8.381, 5.965], [8.081, 6.6, 7.82], [5.424, 10.62, 5.242], [6.377, 8.643, 0.992], [9.284, 1.736, 2.228], [9.856, 8.91, 8.099], [0.468, 2.593, 0.024], [9.491, 2.339, 4.83], [3.772, 3.177, 7.091], [10.297, 0.147, 6.134], [5.339, 4.34, 0.764], [6.909, 9.335, 6.805], [4.79, 2.53, 9.69], [3.179, 4.605, 9.497], [8.495, 10.182, 0.975], [0.676, 4.171, 8.558], [1.433, 7.389, 1.965], [1.562, 0.349, 1.06], [8.206, 7.134, 1.556], [7.471, 4.204, 9.138], [4.392, 7.882, 2.805], [2.278, 4.829, 2.941], [4.887, 0.324, 7.883], [9.883, 5.959, 3.078], [7.42, 8.579, 9.426], [4.963, 5.737, 4.486], [6.307, 8.359, 4.358], [10.583, 10.163, 3.034], [6.427, 1.394, 1.142], [2.838, 3.339, 0.874]], "Si": [[8.487, 5.771, 2.318], [1.339, 0.172, 2.651], [6.444, 4.954, 4.542], [4.146, 3.696, 10.554], [0.048, 3.722, 7.154], [9.276, 1.372, 6.072], [4.993, 0.803, 1.498], [6.912, 9.83, 5.143], [0.031, 9.167, 9.442], [2.987, 8.249, 8.835], [1.17, 1.144, 10.338]]}}, "structure_relaxed_by_dft": {"cubic_cell_side_angstrom": 10.633, "positions_angstrom": {"Al": [[5.472, 3.408, 6.706], [8.168, 8.482, 0.466], [6.767, 5.591, 8.317], [7.694, 0.843, 0.073], [0.75, 5.41, 2.313], [8.856, 6.243, 6.217], [5.9, 8.757, 2.634], [9.552, 3.043, 0.991], [8.09, 8.362, 7.74], [3.482, 4.982, 7.72], [5.853, 7.927, 10.131], [4.704, 7.494, 4.568], [2.649, 8.078, 2.977], [2.693, 2.438, 5.892], [2.763, 3.034, 2.703], [4.053, 1.017, 9.311], [3.926, 10.08, 6.612], [10.365, 9.06, 6.271], [0.771, 7.232, 0.376], [7.958, 2.539, 8.669], [10.384, 2.475, 3.414], [1.489, 4.067, 10.116], [8.957, 0.028, 2.62], [4.123, 0.424, 4.004], [2.508, 7.228, 6.183], [6.897, 4.736, 0.124], [3.164, 5.122, 4.465], [6.593, 0.556, 7.462]], "O": [[7.766, 0.694, 6.031], [9.39, 2.485, 7.409], [4.287, 0.2, 0.221], [2.585, 9.897, 3.257], [5.212, 10.35, 2.717], [7.177, 5.222, 3.125], [8.986, 8.004, 5.958], [8.586, 2.319, 10.354], [6.006, 3.478, 5.033], [4.026, 1.688, 2.589], [4.197, 8.187, 9.823], [10.021, 4.983, 6.42], [0.015, 3.758, 2.278], [0.108, 0.099, 9.644], [7.805, 10.113, 3.789], [3.137, 0.734, 5.523], [1.408, 1.742, 3.22], [2.347, 1.427, 9.301], [3.242, 3.297, 4.444], [9.962, 8.231, 10.585], [7.373, 5.619, 5.622], [2.703, 5.396, 6.16], [2.773, 6.984, 4.361], [1.059, 2.848, 6.248], [1.481, 8.279, 9.676], [7.532, 0.676, 8.957], [0.793, 5.483, 0.416], [8.433, 4.57, 1.092], [6.608, 2.39, 7.484], [5.31, 5.068, 7.498], [6.297, 6.24, 9.918], [2.922, 6.863, 7.981], [2.808, 9.565, 7.94], [1.136, 8.193, 6.107], [4.025, 8.369, 5.962], [8.078, 6.599, 7.818], [5.412, 10.605, 5.247], [6.381, 8.614, 1.005], [9.295, 1.718, 2.221], [9.836, 8.915, 8.072], [0.476, 2.596, 0.028], [9.457, 2.347, 4.817], [3.759, 3.168, 7.09], [10.289, 0.15, 6.115], [5.333, 4.35, 0.796], [6.889, 9.328, 6.813], [4.8, 2.549, 9.687], [3.183, 4.614, 9.494], [8.496, 10.162, 0.974], [0.706, 4.154, 8.542], [1.428, 7.388, 1.957], [1.559, 0.339, 1.058], [8.224, 7.098, 1.518], [7.467, 4.2, 9.136], [4.388, 7.882, 2.802], [2.281, 4.832, 2.932], [4.877, 0.325, 7.879], [9.881, 5.958, 3.097], [7.408, 8.569, 9.421], [4.954, 5.728, 4.476], [6.297, 8.347, 4.364], [10.578, 10.135, 3.043], [6.445, 1.397, 1.147], [2.83, 3.344, 0.872]], "Si": [[8.491, 5.755, 2.32], [1.341, 0.169, 2.652], [6.432, 4.938, 4.54], [4.146, 3.712, 10.555], [0.049, 3.714, 7.148], [9.263, 1.375, 6.062], [5.006, 0.814, 1.503], [6.91, 9.815, 5.146], [0.028, 9.166, 9.416], [2.978, 8.25, 8.815], [1.171, 1.145, 10.325]]}}, "run_times": ["melt and quench on the learned potential PET-MAD-S 1.6 (with VASP's single points, to correct its pressure), 6 runs (100 to 103 atoms): 4,038 to 7,303 s each on 4 vCPUs (AMD EPYC, Intel Xeon).", "r²SCAN+rVV10 relaxation in VASP, 6 runs (100 to 103 atoms): 165 to 391 s each on 16 vCPUs (AMD EPYC, Intel Xeon).", "r²SCAN response to a field in VASP, 4 runs (100 to 103 atoms): 762 to 1,053 s each on 16 vCPUs (AMD EPYC).", "r²SCAN response to a field in VASP (again, by damped steps, as the Born charges had missed their sum rule) (100 atoms): 676 s on 16 vCPUs (Intel Xeon).", "r²SCAN+rVV10 force constants in VASP, 4 runs (100 to 103 atoms): 346 to 678 s each on 16 vCPUs (AMD EPYC, Intel Xeon).", "r²SCAN+rVV10 elastic constants in VASP, 6 runs (100 to 103 atoms): 517 to 899 s each on 16 vCPUs (AMD EPYC, Intel Xeon).", "HSE06 levels in VASP, 4 runs (100 to 103 atoms): 101 to 207 s each on 16 vCPUs (AMD EPYC, Intel Xeon).", "r²SCAN optical spectrum in VASP, 4 runs (100 to 103 atoms): 263 to 502 s each on 16 vCPUs (AMD EPYC, Intel Xeon)."]}